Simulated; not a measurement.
{"formula": "Rb4Ac3BiS8", "space_group": "R-3m", "property": "band gap", "method": {"name": "HSE06, without phonons or spin–orbit coupling, but for the values that name the coupling", "program": "dft", "known_error": "In our tests on 56 compounds of Tl, Pb or Bi, HSE06 without spin–orbit coupling missed the measured gap by 0.5 eV on average, and was usually too wide."}, "notes": ["Whether the gap is direct is left open, since the calculated cell is nearly 4 copies of a smaller one, whose bands it folds together.", "The change that spin–orbit coupling makes to the gap is from HSE06 made self-consistent with it.", "In our tests on 16 gaps under 4 eV, HSE06 with the coupling was 0.2 eV narrower than measured on average, and it can be 1 eV narrower in an ionic crystal."], "structure": {"cell": {"a": 8.722, "c": 22.906}, "sites": [["Rb", "3a", 0, 0, 0], ["Rb", "9e", 0.5, 0, 0], ["Bi", "3b", 0, 0, 0.5], ["Ac", "9d", 0.5, 0, 0.5], ["S", "6c", 0, 0, 0.2364], ["S", "18h", 0.1615, 0.8385, 0.5684]], "relaxed_in": "r²SCAN+rVV10", "starting_structure": "a calculated one from the Alexandria database"}, "values": {"band_gap_eV": 3.47, "gap_type": null, "least_direct_gap_eV": null, "band_gap_with_spin_orbit_eV": 2.89}, "ground_state": {"method": "r²SCAN+rVV10", "program": "dft", "energy_above_hull_meV_per_atom": 7, "band_gap_eV": 3.08, "band_gap_with_spin_orbit_eV": 2.52, "magnetic_order": "none"}, "run_times": {"this_property": ["HSE06 single point with band energies, 2 runs (16 atoms): 35 s (16 k-points, bands at 4 k-points) and 44 s (2×2×2 k-mesh, bands at 2 k-points) on 32 vCPUs (Intel Xeon).", "HSE06+SOC single point with band energies (16 atoms, 2×2×2 k-mesh, bands at 2 k-points): 12 min on 32 vCPUs (Intel Xeon).", "Together these used 6.9 vCPU-hours."]}}